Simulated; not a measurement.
{"formula": "CdIn4As4S", "space_group": "R3m", "property": "point defect", "of": {"defect": "N on S's site"}, "method": {"name": "HSE06 supercell at one k-point, with the atoms held where r²SCAN+rVV10 left them after a search in PBEsol, and corrected for its size", "program": "VASP 6.6.1, with our DFT code for the band gap and the permittivities, and pydefect 0.10.1 for the correction", "known_error": "Only two deep acceptors' levels were checked, which were 0.06 and 0.13 eV deeper than measured."}, "notes": ["Only the nearest neighbours are listed, so longer bonds may be left out.", "A shallow level's depth isn't the hybrid's own, since the model takes its mass and permittivity from the study in r²SCAN."], "caution": "Some of these results are doubtful; see the notes after them.", "structure": {"cell": {"a": 4.275, "c": 52.262}, "sites": [["Cd", "3a", 0, 0, 0], ["In", "3a", 0, 0, 0.1996], ["In", "3a", 0, 0, 0.3983], ["In", "3a", 0, 0, 0.6003], ["In", "3a", 0, 0, 0.7988], ["As", "3a", 0, 0, 0.1489], ["As", "3a", 0, 0, 0.5496], ["As", "3a", 0, 0, 0.7481], ["As", "3a", 0, 0, 0.9504], ["S", "3a", 0, 0, 0.3504]], "relaxed_in": "r²SCAN+rVV10", "starting_structure": "a calculated one from the Materials Project"}, "values": {"host_band_gap_eV": 0.47, "stable_charges": [0, -1], "transition_levels": [{"charges": "0/-1", "above_valence_band_eV": 0.04, "below_conduction_band_eV": 0.44, "kind": "shallow acceptor"}]}, "ground_state": {"method": "r²SCAN+rVV10", "program": "our DFT code", "energy_above_hull_meV_per_atom": 13, "magnetic_order": "none"}, "notes_on_the_results": {"notes": ["Charges from +1 to −1 were calculated, in a supercell of 70 atoms whose images lie 11.3 Å apart. There, at one mean-value k-point, away from Γ, VASP relaxed ten defect structures with PBEsol, and then, with r²SCAN+rVV10, the best at each charge that the defect held. A relaxation stops, often at its first step in the second functional, once it is predicted to gain under 4 meV more in the first or 8 meV in the second, and that gain is counted. One that runs out of steps may have up to 50 meV left. The size correction (after Kumagai and Oba) uses a static permittivity of 12.6 to 12.9 by axis, from our DFT code's perturbation theory with r²SCAN. That functional gives this crystal a direct gap of only 0.19 eV, so the permittivity is a rough one, from a coarse k-mesh that avoids the points of high symmetry.", "VASP then ran HSE06 on two of the defect's structures and on the perfect cell, with the atoms held. Those are the states that were stable in r²SCAN or might become so, and the hybrid hasn't tested any other charge. The valence-band top is the perfect cell's highest level, moved by r²SCAN's step from its k-point to the true top, and the gap of 0.5 eV is HSE06's by our DFT code.", "As the Fermi level rises through the gap, the defect's charge goes from 0 to −1. (0/−1) is shallow: no deeper state of its hole was found, and a hydrogen-like model with a calculated band mass of 0.44 free-electron masses binds it by roughly 0.036 eV. No positive state was found to be stable in the gap.", "Counting from the valence-band top, the study from r²SCAN+rVV10's energies, in the same gap, has (0/−1) shallow, about 0.036 eV from the valence-band top by a hydrogen-like model.", "At a charge of −1, it has 1 In at 2.12 Å and 3 Cd at 2.23 Å, where S had 1 In at 2.51 Å and 3 Cd at 2.62 Å.", "In HSE06 some of the charge is in a band at a charge of 0, so that state is left out.", "These further numbers aren't settled. A state at a charge of 0 isn't counted, since some of the charge is in a band. If it is counted, then by HSE06's own states, at 0 and −1, (0/−1) lies 0.00 eV inside the valence band. The energy of so spread a hole depends on the cell. At its one k-point, the perfect crystal's highest filled level lies 0.20 eV below the valence-band top, and the hole gains up to 0.07 eV by exchange with itself.", "The remaining notes are on the crystal's structure and ground state.", "In r²SCAN+rVV10, a gap as narrow as this crystal's is often half the real one, or less."]}, "run_times": {"this_property": ["Our DFT code, r²SCAN single point, 2 runs (10 atoms): 8 s (49 k-points) and 16 s (169 k-points) on 4 vCPUs (AMD EPYC).", "Our DFT code, r²SCAN single point with band energies, 4 runs (10 atoms, 100 k-points): from 12 s (bands at 8 k-points) to 32 s (bands at 55 k-points) on 4 vCPUs, summing to 70 s.", "Our DFT code, HSE06 single point (10 atoms, 64 k-points): 59 s on 16 vCPUs (AMD EPYC).", "Our DFT code, HSE06 single point with band energies (10 atoms, 64 k-points, bands at 3 k-points): 1.8 min on 16 vCPUs (AMD EPYC).", "Our DFT code, r²SCAN DFPT permittivity and Born charges with their ground state (10 atoms, 25 k-points): 3.0 min on 4 vCPUs (AMD EPYC 9R45).", "Our DFT code, r²SCAN DFPT Γ-point phonons with their ground state (10 atoms, 25 k-points): 42 min on 4 vCPUs (Intel Xeon 6975P-C).", "pydefect, finite-size charge corrections, 10 runs: 2 to 3 s each on 4 vCPUs (AMD EPYC), summing to 22 s.", "Its runs, timed or not, include those on the perfect crystal, and the semilocal search for the defect's structures."]}}